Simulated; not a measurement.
{"series": "N2H4* → 2 NH2* on Rh(211)", "what_changes": "the layer that covers the face", "about": "These values are gathered from the members' own records, and the series may have further members that aren't given here. A pair of members is compared in the methods that have both. The methods disagree on it if two put it in opposite orders, each by more than any stated margin, and it's otherwise too close to tell if one is within that margin. Signs are counted likewise. A percentage is null where the mean size is within the margin. Agreement between methods doesn't show that they're right.", "quantities": [{"quantity": "the top above the free molecule, in eV", "methods_and_checks": ["Plane-wave PAW DFT. rev-vdW-DF2 made the structures and vibrations, from starts that learned potentials proposed, and r²SCAN+rVV10, optB88-vdW and RPBE are single points on those structures. optB88-vdW is close kin to rev-vdW-DF2, so their agreement shows little. RPBE has no dispersion, so it binds large fragments too weakly, to the slab and to each other. A star marks what is adsorbed. Energies are electronic, with no zero-point energy unless they say so. PET-MAD ran with D3 dispersion. A covered cell keeps its whole layer, and no barrier to getting through that is counted. Against 15 barriers of small molecules on Ru, Rh, Ir and NiAl, derived from measurements (three are those of functionals that match molecular beams, one of them RPBE), the mean absolute error was 0.41 eV (46% of the mean size) in rev-vdW-DF2, 0.50 (55%) in r²SCAN+rVV10, 0.35 (39%) in optB88-vdW and 0.16 (18%) in RPBE. On average rev-vdW-DF2 put the 7 from the gas 0.56 eV (77%) too low, the 5 splittings on the surface 0.29 eV (31%) too low and the 3 recombinations 0.28 eV (22%) too high. In rev-vdW-DF2, 29 differences between them of over 0.2 eV (0.87 on average) were 58% off, and 86% had the right sign. So rev-vdW-DF2 missed our pass mark (0.2 eV and 25%, with differences under 50% off and 85% right in sign). RPBE met it. Trends between faces are barely tested. No measured case had a halogen, a precursor or a large ligand, or was on Mo or a silicide. That check is of clean faces. Among spectators only two values were checked, water's binding among O on Ru and CO's barrier to burning among O on Rh (with 0.44 of a layer, against the measured 0.5), and the mean absolute error was 0.18 eV (20% of the mean size) in rev-vdW-DF2, 0.33 (37%) in r²SCAN+rVV10, 0.18 (21%) in optB88-vdW and 0.27 (30%) in RPBE. These are too few for a pass."], "members": [{"member": "none", "rev-vdW-DF2": -1.43, "r²SCAN+rVV10": -1.52, "optB88-vdW": -1.44, "RPBE": -0.67}, {"member": "(Cp)*, 3 in the cell, or 1.7 a nm² (Cp is cyclopentadienyl, C5H5)", "note": "Its own record lists doubts.", "rev-vdW-DF2": -1.13, "r²SCAN+rVV10": -1.23, "optB88-vdW": -1.15, "RPBE": -0.33}, {"member": "(EtCp)*, 3 in the cell, or 1.7 a nm² (EtCp is ethylcyclopentadienyl, C7H9)", "note": "Its own record lists doubts.", "rev-vdW-DF2": -1.17, "r²SCAN+rVV10": -1.25, "optB88-vdW": -1.21, "RPBE": -0.4}, {"member": "(MeCp)*, 3 in the cell, or 1.7 a nm² (MeCp is methylcyclopentadienyl, C6H7)", "note": "Its own record lists doubts. ", "rev-vdW-DF2": -1.08, "r²SCAN+rVV10": -1.19, "optB88-vdW": -1.11, "RPBE": -0.16}, {"member": "acac*, 3 in the cell, or 1.7 a nm² (acac is acetylacetonate, C5H7O2)", "note": "Its own record lists doubts.", "rev-vdW-DF2": -1.36, "r²SCAN+rVV10": -1.47, "optB88-vdW": -1.41, "RPBE": -0.47}, {"member": "hfac*, 3 in the cell, or 1.7 a nm² (hfac is hexafluoroacetylacetonate, C5HO2F6)", "note": "Its own record lists doubts. ", "rev-vdW-DF2": -1.82, "r²SCAN+rVV10": -1.9, "optB88-vdW": -1.9, "RPBE": -0.97}, {"member": "CH2CHCH2*, 3 in the cell, or 2.8 a nm²", "note": "Its own record lists doubts.", "rev-vdW-DF2": -0.82, "r²SCAN+rVV10": -0.92, "optB88-vdW": -0.88, "RPBE": 0.27}, {"member": "Cl*, 6 in the cell, or 5.6 a nm²", "note": "Its own record lists doubts.", "rev-vdW-DF2": -1.04, "r²SCAN+rVV10": -1.12, "optB88-vdW": -1.14, "RPBE": -0.11}, {"member": "NH*, 10 in the cell, or 9.4 a nm²", "note": "Its own record lists doubts. ", "rev-vdW-DF2": 0.14, "r²SCAN+rVV10": 0.04, "optB88-vdW": 0.12, "RPBE": 1.09}], "agreement": {"margin": 0.05, "all methods but RPBE": {"on_each_member's_sign": {"agree": 8, "disagree": 0, "too_close_to_tell": 1}, "on_each_pair's_order": {"agree": 31, "disagree": 0, "too_close_to_tell": 5}}, "all methods": {"on_each_member's_sign": {"agree": 7, "disagree": 1, "too_close_to_tell": 1}, "on_each_pair's_order": {"agree": 31, "disagree": 0, "too_close_to_tell": 5}}, "r²SCAN+rVV10 against rev-vdW-DF2": {"on_each_member's_sign": {"agree": 8, "disagree": 0, "too_close_to_tell": 1}, "on_each_pair's_order": {"agree": 32, "disagree": 0, "too_close_to_tell": 4}, "mean_difference": -0.0944, "mean_absolute_difference_as_percent_of_the_mean_size": 8.5, "mean_absolute_difference_in_changes_between_members_as_percent_of_their_mean_size": 2.5}, "optB88-vdW against rev-vdW-DF2": {"on_each_member's_sign": {"agree": 9, "disagree": 0}, "on_each_pair's_order": {"agree": 31, "disagree": 0, "too_close_to_tell": 5}, "mean_difference": -0.0456, "mean_absolute_difference_as_percent_of_the_mean_size": 4.1, "mean_absolute_difference_in_changes_between_members_as_percent_of_their_mean_size": 6.2}, "RPBE against rev-vdW-DF2": {"on_each_member's_sign": {"agree": 8, "disagree": 1}, "on_each_pair's_order": {"agree": 33, "disagree": 0, "too_close_to_tell": 3}, "mean_difference": 0.884, "mean_absolute_difference_as_percent_of_the_mean_size": 79.7, "mean_absolute_difference_in_changes_between_members_as_percent_of_their_mean_size": 21.1}}}]}